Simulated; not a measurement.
{"formula": "EuCu", "space_group": "Pm-3m", "property": "optical response and colour of a metal", "method": {"name": "r²SCAN", "program": "dft", "known_error": "In our tests on 21 metals, its reflectance near 633 nm missed the measured one by 4 percentage points in the median, but by 19 to 28 in copper, TiN and AuAl₂, and in an earlier test by 38 in VN."}, "notes": ["The spectrum is that of independent particles, without local fields or spin–orbit coupling. The free electrons' damping isn't calculated, but taken as 0.1 eV. The transitions between bands are smeared by 0.1 eV, and their lifetimes, which would smooth peaks and dips, are left out.", "A reflectance is a flat surface's at normal incidence, and the colour is that of its mirror reflection in daylight. They and ε are means over polarisations. The film is free-standing and has that mean ε, and the sunlight is AM1.5G. The sphere is far smaller than the wavelength, and a value for a range is a mean over photon energy. The dip is the lowest clear local minimum from 390 to 750 nm, and its place is only rough.", "r²SCAN puts the filled d bands of Cu too high, so any transitions from them begin too low, in a true metal by some tenths of an eV. These are the figures of the magnetic order that is given, and can change much with that order. The plasma energy and colour can be far off if the moments are false. r²SCAN misplaces the f levels of Eu, so the transitions from or to them are unreliable.", "The lowest plasmon is taken as the first energy at which ε₁ rises through zero with an ε₂ under 2, or under 5 if that zero is sharp. The strongest peak of energy loss can lie far higher. Over 8 eV ε₁ often grazes zero, so the plasmon can be many eV wide, and another zero could have counted. Its energy hasn't been tested against measurement.", "The remaining notes are on the crystal's structure and ground state.", "A real form can lie above another if it is made at high pressure or temperature. DFT can also misrank two forms, as r²SCAN puts rutile above anatase, and hcp Co above bcc.", "r²SCAN puts Eu's filled 4f levels too high, which narrows the gap of a compound of divalent Eu or closes it, and its volume can be 5% too small.", "r²SCAN can choose the wrong magnetic order in a metal."], "caution": "The crystal's structure or ground state is in some doubt; see the notes after the results.", "structure": {"cell": {"a": 3.604}, "sites": [["Eu", "1a", 0, 0, 0], ["Cu", "1b", 0.5, 0.5, 0.5]], "relaxed_in": "r²SCAN", "starting_structure": "a calculated one from the Materials Project"}, "values": {"unscreened_plasma_energy_of_free_electrons_eV": 4.98, "lowest_plasmon_eV": 10.19, "interband_onset_eV": null, "reflectance_percent": {"450 nm": 46, "550 nm": 42, "633 nm": 33, "650 nm": 32}, "permittivity_at_633_nm": {"ε1": 2.9, "ε2": 8.0}, "dip_in_reflectance": {"wavelength_nm": 650, "reflectance_percent": 32}, "interband_ε2": {"0.5 eV": 17, "0.75 eV": 32, "1 eV": 19, "1.25 eV": 11, "1.5 eV": 7.8, "2 eV": 8.5, "3 eV": 9.7, "5 eV": 5.2}, "colour_CIELAB": {"L*": 70, "a*": -6, "b*": -5, "C*": 8}, "sunlight_absorbed_by_an_opaque_piece_percent": 45, "daylight_through_a_10_nm_film_percent": 37, "absorption_of_a_small_sphere_in_water_um2_per_um3": {"400 to 700 nm": 22, "700 to 1350 nm": 12}, "mean_interband_ε2_from_800_to_2500_nm": 18}, "ground_state": {"method": "r²SCAN", "program": "dft", "energy_above_hull_meV_per_atom": 77, "magnetic_order": "ferromagnetic"}, "notes_on_the_results": {"notes": ["The mean ε₁ first rises through zero at 1.82 eV, but with an ε₂ of 6.6 that is too damped to count as a plasmon. The lowest zero that is sharp, or has little loss, is the plasmon at 10.19 eV.", "Up to 8 eV, the mean ε₂ of the transitions between bands has local peaks of 33 at 0.8 eV and 13 at 2.4 eV. It is already over 1 at 0.3 eV, the lowest energy that is looked at, so no onset is given. A clear window, in which it stays under 1 just above the plasmon, is looked for only where the plasmon lies under 5 eV.", "Between 0.5 and 5 eV, a small sphere of it in water absorbs with its most prominent peak at 1.76 eV, where its cross-section for each volume is 26 μm² per μm³ and ε is −1.6 + 6.8i. By 5 eV that cross-section has risen further, to 84. The sphere's plasmon needs ε₁ near −3.5 and a small ε₂.", "The remaining notes are on the crystal's structure and ground state.", "The crystal lies 77 meV per atom above another structure of this formula, one from the Materials Project in space group Pnma."]}, "run_times": {"this_property": ["r²SCAN single point with independent-particle optics (2 atoms, 6,912 k-points, 49 bands, k·p interpolation between the k-points, spin-polarised): 60 s on 4 vCPUs (AMD EPYC)."]}}